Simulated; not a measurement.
{"material": "A free film of α (corundum, R-3c) Al2O3 with (10-10) faces, 12 layers of cations thick, at its crystal's own lattice, with 3 × (HCl taken up) on each face of the cell", "series": ["A free film of α (corundum, R-3c) Al2O3 with (10-10) faces, 12 layers of cations thick, at its crystal's own lattice, with both faces ended alike. What changes is the ending."], "method": "Plane-wave PAW DFT in VASP 6.6.1, with static nuclei and a 600 eV cutoff, on a neutral periodic film of Al48O72Cl6H6 with 14 Å of vacuum and a dipole correction. It was cut from the crystal's r²SCAN+rVV10 structure (indexed on a cell of 4.750, 4.750 and 12.963 Å at 90.0°, 90.0° and 120.0°), with a face of 4.750 × 12.963 Å at 90.0°. Energies are on a 2×1 k-mesh that is shifted off Γ. There is no vibrational energy, substrate or electrode. The learned potential PET-MAD, with an electrostatic term of ours, relaxed 1258 arrangements of a face on 3 cuts of the crystal, with the inside held, and then 90 whole films. With its steps, r²SCAN+rVV10 relaxed 6 structures, and this is the lowest that keeps the phase. The others ended +0.80, +0.93, +0.93, +0.95 and +1.05 eV from it. No larger cell was searched, and no other phase unless the film fell into it. Every atom was free, with no symmetry. The other functionals' values are single points on that structure and on its crystal's. By our own marks, a film keeps its phase if at most a twentieth of its middle layers' bonds break, as few are new, and as vectors they lie within 0.35 Å of the crystal's on average. A bond that moves by over 1.2 Å counts as broken.", "known_errors": ["We have no measured energy for this sort of ending.", "The crystals' ionisation energies in HSE06, one-shot or self-consistent, against 9 from photoemission on oxides and GaN: 7% off on average (our mark is 10%), and 3 are too large in size; the changes between them are 71% off (mark 50%), and 24 of 27 go the right way. This missed our marks.", "A search with twice the effort, from another seed, found a lower form, by over 0.02 J/m², in 3 of 34 films with an ending or moved ions that keep their phase. The largest gain was 0.09 J/m², or 8% of their mean surface energy.", "The records give the forms so found, but a film with no such start may have missed as much.", "With hydrogen on the faces, the levels depend on which of several nearly tied arrangements is lowest. In 33 of our first 94 watered films with several forms, those within 0.1 eV of each other differed by over 0.5 eV in the vacuum's step, and by up to 1.9 eV, or 30% of an ionisation energy.", "In PBEsol, Quantum ESPRESSO's energies for each area differ from VASP's by 1.1% on average, in 82 of our bare films.", "On average over the 27 of our bare Al2O3 films that had both, one-shot HSE06 differs from self-consistent HSE06 by 0.2% in the energy for each area, +0.06 eV (+0.8%) in the ionisation energy and -0.01 eV (-0.2%) in the gap."], "doubts": ["It was cut through a plane of cations, which left at least one face grooved or stepped, with its outer plane only partly filled. Its layers here are equal groups of cations in order of their heights as cut, and one may span two planes."], "thickness_at_the_crystal's_density_nm": 1.65, "r²SCAN+rVV10_phase": "Of the 144 bonds that its middle has as cut, it has broken 0, and it has made 0 new. As vectors they lie 0.02 Å from the crystal's. The coordination there is 5.8. So it keeps its phase.", "energies": {"about": "The film's energy over that of its crystal and the gases, for the area of its two faces, so it's their mean. The cell takes up 6 HCl, as free molecules at 0 K.", "surface_energy_J_per_m2": {"r²SCAN+rVV10": 0.845, "r²SCAN": 0.718, "PBEsol": 0.694, "LDA": 0.691, "spread_as_percent_of_the_main_value": 18}, "the_compound's_usual_phase": "α (corundum, R-3c)", "the_film's_energy_over_that_phase's_crystal_and_the_gases_meV_per_cation": {"r²SCAN+rVV10": 135.3, "r²SCAN": 115.0, "PBEsol": 111.1, "LDA": 110.6}, "coverage": "4.87 × (HCl taken up) per nm²", "energy_of_the_change_from_the_bare_film_eV": {"for": "each (HCl taken up)", "r²SCAN+rVV10": -2.324, "r²SCAN": -2.154, "PBEsol": -2.052, "LDA": -2.442, "methods_agree_on_the_sign": "yes"}}, "r²SCAN+rVV10_stress": {"about": "The film's stress beyond its crystal's, as the mean of its two faces. It's positive where a face would shrink, and x is along the cell's first axis.", "surface_stress_N_per_m": {"xx": -1.79, "yy": -2.01, "xy": -0.73}}, "levels_eV": {"the_top's_vacuum_over_the_bottom's": {"r²SCAN+rVV10": 0.0, "r²SCAN": 0.0, "PBEsol": 0.0, "LDA": 0.0}}, "r²SCAN+rVV10_structure": {"about": "Coordinations are Hoppe's effective ones, with their weighted bond lengths. An anion's charge is Bader's, with its hydrogens'. A face's anions are those down to 1.2 Å under its outer layer of cations.", "space_group_within_0.05_A": "P-1", "its_cut_leaves_two_like_faces": true, "the_crystal": {"coordination": 5.8, "bond_A": 1.899, "bader_charge_e": 2.52, "anions": ["6 O on 4 cations at 1.91 Å, -1.68 e"]}, "layers_of_cations_from_the_top": {"coordination": [4.5, 5.5, 5.8, 5.8, 5.8, 5.8, 5.8, 5.8, 5.8, 5.8, 5.5, 4.5], "bond_A": [1.891, 1.874, 1.896, 1.902, 1.896, 1.899, 1.899, 1.896, 1.902, 1.896, 1.874, 1.891], "bader_charge_e": [2.48, 2.51, 2.52, 2.52, 2.52, 2.52, 2.52, 2.52, 2.52, 2.52, 2.51, 2.48]}, "each_face's_anions_and_any_foreign_ones_inside": {"top": ["3 Cl on 1 cation at 2.15 Å, -0.80 e", "4 O on 3 cations at 1.82 Å, -1.66 e", "2 O on 4 cations at 1.90 Å, -1.68 e", "2 OH on 2 cations at 1.82 Å, -0.85 e", "1 OH on 3 cations at 1.97 Å, -0.87 e"], "bottom": ["3 Cl on 1 cation at 2.15 Å, -0.80 e", "4 O on 3 cations at 1.82 Å, -1.66 e", "2 O on 4 cations at 1.90 Å, -1.68 e", "2 OH on 2 cations at 1.82 Å, -0.85 e", "1 OH on 3 cations at 1.97 Å, -0.87 e"]}, "cell_A": [[4.75, 0.0, 0.0], [0.0, 12.963, 0.0], [0.0, 0.0, 34.3]], "fractional_positions": {"Cl": "0.4474 0.0451 0.7963; 0.6253 0.7423 0.7928; 0.1513 0.4152 0.7577; 0.8485 0.9181 0.2423; 0.3755 0.5910 0.2072; 0.5516 0.2883 0.2037", "H": "0.1279 0.1293 0.7662; 0.0679 0.7403 0.7608; 0.6004 0.4278 0.7276; 0.3995 0.9056 0.2725; 0.9316 0.5932 0.2392; 0.8709 0.2042 0.2339", "O": "0.9787 0.1229 0.7470; 0.8130 0.9068 0.7392; 0.1636 0.7445 0.7356; 0.3461 0.9102 0.7048; 0.6851 0.4154 0.7023; 0.2755 0.2452 0.6997; 0.7098 0.7414 0.6995; 0.6506 0.0834 0.6971; 0.3436 0.5846 0.6931; 0.8316 0.2510 0.6651; 0.1622 0.7528 0.6620; 0.1909 0.0784 0.6601; 0.8145 0.5829 0.6590; 0.8422 0.9156 0.6568; 0.1640 0.4164 0.6565; 0.6512 0.0838 0.6241; 0.3521 0.5831 0.6212; 0.6962 0.4163 0.6208; 0.3052 0.9166 0.6202; 0.3398 0.2491 0.6172; 0.6570 0.7499 0.6163; 0.1522 0.4160 0.5832; 0.8461 0.9170 0.5830; 0.8034 0.2497 0.5807; 0.1953 0.7506 0.5795; 0.1513 0.0831 0.5769; 0.8497 0.5831 0.5763; 0.3457 0.2498 0.5436; 0.6546 0.7502 0.5431; 0.6929 0.0837 0.5402; 0.3070 0.5833 0.5394; 0.6527 0.4162 0.5370; 0.3471 0.9171 0.5367; 0.8465 0.5829 0.5032; 0.1531 0.0835 0.5032; 0.1935 0.4160 0.5000; 0.8063 0.9173 0.5000; 0.8466 0.2498 0.4969; 0.1533 0.7504 0.4968; 0.6526 0.4162 0.4633; 0.3470 0.9171 0.4631; 0.6928 0.7500 0.4606; 0.3068 0.2497 0.4598; 0.3452 0.5831 0.4569; 0.6540 0.0835 0.4564; 0.1501 0.7502 0.4237; 0.8484 0.2502 0.4231; 0.8045 0.5827 0.4205; 0.1963 0.0836 0.4193; 0.1538 0.4164 0.4170; 0.8476 0.9173 0.4169; 0.3429 0.5834 0.3837; 0.6599 0.0842 0.3828; 0.6946 0.4167 0.3799; 0.3035 0.9170 0.3792; 0.6478 0.7502 0.3788; 0.3485 0.2496 0.3759; 0.8358 0.9170 0.3435; 0.1575 0.4177 0.3433; 0.1855 0.7505 0.3410; 0.8087 0.2550 0.3399; 0.8378 0.5806 0.3380; 0.1682 0.0823 0.3349; 0.6564 0.7487 0.3069; 0.3491 0.2499 0.3029; 0.2901 0.5920 0.3005; 0.7243 0.0880 0.3003; 0.3147 0.9179 0.2978; 0.6537 0.4232 0.2953; 0.8362 0.5890 0.2645; 0.1867 0.4267 0.2608; 0.0203 0.2106 0.2530", "Al": "0.6976 0.0320 0.7456; 0.5217 0.8122 0.7370; 0.0382 0.3571 0.7004; 0.0066 0.8531 0.6991; 0.0004 0.1506 0.6953; 0.0241 0.6514 0.6950; 0.5067 0.4842 0.6623; 0.4936 0.9795 0.6622; 0.4885 0.1878 0.6612; 0.5050 0.6815 0.6587; 0.9950 0.3151 0.6207; 0.9942 0.0171 0.6196; 0.0074 0.5180 0.6192; 0.0013 0.8153 0.6191; 0.4984 0.1476 0.5807; 0.4992 0.3522 0.5805; 0.4993 0.8521 0.5801; 0.5030 0.6480 0.5790; 0.9985 0.1855 0.5403; 0.9998 0.4812 0.5398; 0.0014 0.6850 0.5398; 0.0004 0.9820 0.5398; 0.4991 0.3142 0.5002; 0.4998 0.8154 0.5001; 0.5000 0.5180 0.4999; 0.5007 0.0192 0.4998; 0.9993 0.3513 0.4602; 0.9984 0.6483 0.4602; 0.0000 0.8521 0.4602; 0.0012 0.1479 0.4597; 0.4969 0.6854 0.4210; 0.5005 0.4812 0.4200; 0.5005 0.9811 0.4195; 0.5013 0.1857 0.4194; 0.9986 0.5180 0.3809; 0.9925 0.8154 0.3808; 0.0055 0.3163 0.3804; 0.0047 0.0182 0.3794; 0.4950 0.6518 0.3414; 0.5113 0.1455 0.3388; 0.4932 0.8491 0.3378; 0.5061 0.3539 0.3378; 0.9760 0.6820 0.3051; 0.9992 0.1828 0.3047; 0.9932 0.4803 0.3010; 0.9617 0.9762 0.2996; 0.4783 0.5212 0.2630; 0.3015 0.3014 0.2544"}}, "notes_on_the_results": {"doubts": ["The bare film that its change counts from lies on another cut of the crystal, so that change includes rearranging the film from one cut to the other."]}, "run_times": ["a crystal's r²SCAN+rVV10 relaxation in VASP, with steps from PET-MAD (10 atoms): 409 s on 8 vCPUs (AMD EPYC).", "a search of the faces with the learned potential PET-MAD, 10 runs (120 to 132 atoms): 308 to 1,105 s each on 16 vCPUs (AMD EPYC, Intel Xeon).", "a film's r²SCAN+rVV10 relaxation in VASP, with steps from PET-MAD, 12 runs (120 to 132 atoms): 899 to 1,656 s each on 32 vCPUs (AMD EPYC, Intel Xeon).", "relaxations with the learned potential PET-MAD, 6 runs (120 to 132 atoms): 42 to 69 s each on 8 vCPUs (AMD EPYC, Intel Xeon).", "a film's single points in VASP, in r²SCAN+rVV10, r²SCAN, PBEsol and the LDA, with Bader's charges by critic2, 2 runs (120 to 132 atoms): 1,521 to 1,621 s each on 32 vCPUs (AMD EPYC, Intel Xeon).", "a crystal's single points in VASP, in r²SCAN+rVV10, r²SCAN, PBEsol and the LDA, with Bader's charges by critic2, 2 runs (10 atoms): 185 to 321 s each on 8 vCPUs (AMD EPYC).", "a molecule's r²SCAN+rVV10 relaxation in VASP, and its single points in the other functionals (2 atoms): 239 s on 16 vCPUs (AMD EPYC).", "a crystal's one-shot HSE06 single point in VASP, after one in r²SCAN+rVV10 (10 atoms): 212 s on 8 vCPUs (AMD EPYC).", "a crystal's one-shot HSE06 single point in VASP, after one in r²SCAN+rVV10 (10 atoms): 375 s on 16 vCPUs (AMD EPYC)."]}